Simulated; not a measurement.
{"formula": "La2Pd3Si5", "space_group": "Ibam", "property": "plasma frequency and Fermi velocity", "method": {"name": "r²SCAN", "program": "The DFT code and BoltzTraP2 26.3.1", "known_error": "In our tests on 28 metals, its plasma frequencies missed the measured ones by 13% in the median and were mostly too high, most of all in the magnets Fe and FeSn, at 1.7 and 2.6 times the measured."}, "notes": ["BoltzTraP2 interpolated the bands from 5067 irreducible k-points. The sums over the Fermi surface are at 300 K, without spin–orbit coupling. The plasma frequency is Drude's, unscreened. All electrons are taken to have one mean free path λ, which isn't calculated. Correlations that make electrons heavier are left out."], "values": {"plasma_frequency_eV": 3.29, "rms_fermi_velocity_1e5_m_per_s": 5.28, "resistivity_times_mean_free_path_1e-16_ohm_m2": 25.5, "lowest_plasma_frequency_eV": 2.44, "highest_plasma_frequency_eV": 4.03, "resistivity_times_mean_free_path_along_best_axis_1e-16_ohm_m2": 17.9, "resistivity_times_mean_free_path_along_worst_axis_1e-16_ohm_m2": 42.4}, "structure": {"cell": {"a": 10.054, "b": 11.923, "c": 6.04}, "sites": [["La", "8j", 0.2355, 0.3725, 0], ["Pd", "4a", 0, 0, 0.25], ["Pd", "8j", 0.1092, 0.6365, 0], ["Si", "4b", 0.5, 0, 0.25], ["Si", "8g", 0, 0.2279, 0.25], ["Si", "8j", 0.1449, 0.1159, 0]], "relaxed_in": "r²SCAN", "starting_structure": "a calculated one from the Alexandria database"}, "ground_state": {"method": "r²SCAN", "program": "dft", "energy_above_hull_meV_per_atom": 0, "magnetic_order": "none"}, "notes_on_the_results": {"notes": ["The plasma frequency is 4.03 eV along c, 3.20 along b and 2.44 along a, with a root mean square of 3.29. On their own k-mesh, these sums have 0.27 states per eV and atom at the Fermi level.", "The resistivity times λ is 17.9 × 10⁻¹⁶ Ω m² along c, 26.4 along b and 42.4 along a, with a harmonic mean of 25.5."]}, "run_times": {"this_property": ["r²SCAN single point with band energies, 17 runs (20 atoms, 144 k-points): from 19 s (bands at 51 k-points) to 2.0 min (bands at 859 k-points) on 16 vCPUs (AMD EPYC), summing to 20 min.", "BoltzTraP2, band interpolation and Boltzmann transport, 5 runs (20 atoms): from 2 s (7 bands, 51 irreducible k-points) to 15 s (6 bands, 1,718 irreducible k-points) on 4 vCPUs (Intel Xeon), summing to 29 s.", "BoltzTraP2, band interpolation and Boltzmann transport (20 atoms, 7 bands, 5,067 irreducible k-points): 1.9 min on 32 vCPUs (AMD EPYC).", "Together these used 6.4 vCPU-hours."]}}